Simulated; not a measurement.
{"formula": "YFe2", "space_group": "I4_1/amd", "property": "electric field gradients and quadrupole couplings", "method": {"name": "r²SCAN", "program": "dft", "known_error": "In our tests on 74 crystals, none a known magnet or with a U, 83 quadrupole couplings lay typically 10% from the measured ones, but small ones can be far off, and in four salts with nearly degenerate d orbitals Fe's Mössbauer splittings were mostly 1.6 to 3 times too large."}, "notes": ["The gradients are for atoms at rest. Vzz is the tensor's principal value of largest size.", "The gradients are those of the magnetic state, whose order, uneven filling of the orbitals or slight distortion can give a site a gradient or an asymmetry that the structure's symmetry forbids. Where it makes a site's atoms differ, the largest is given.", "The remaining notes are on the crystal's structure and ground state.", "r²SCAN puts the magnetic metals Cr, Fe and Co too low in energy beside many of their compounds, so one that has been made can seem unstable, most of all where that element is among its competing phases.", "r²SCAN can give a metal moments that are too large, or that the real one lacks, and can choose the wrong order."], "caution": "Some of these results are doubtful; see the notes after them.", "structure": {"origin_choice": 2, "cell": {"a": 5.268, "c": 7.183}, "sites": [["Y", "4a", 0, 0.75, 0.125], ["Fe", "8d", 0, 0, 0.5]], "relaxed_in": "r²SCAN", "starting_structure": "a calculated one from the Materials Project"}, "values": {"sites": {"Y": {"Vzz_1e21_V_per_m2": 2.8, "asymmetry": 0.0}, "Fe": {"Vzz_1e21_V_per_m2": -5.42, "asymmetry": 0.36, "Vzz_axis": "at 37° to its shortest bond (to Fe)"}}}, "ground_state": {"method": "r²SCAN", "program": "dft", "energy_above_hull_meV_per_atom": 55, "magnetic_order": "ferrimagnetic"}, "notes_on_the_results": {"notes": ["By Löwdin's projections, Fe's d orbitals hold 6.76 electrons, and dxy + dx²−y² − (dxz + dyz)/2 − dz² is −0.05, with z along the axis of Vzz. These counts move charge from anions to cations, so they compare only between sites with like neighbours, and to about 0.03 electron. A positive imbalance makes Vzz more positive, but uneven p orbitals, which aren't counted, often outweigh it.", "At Y, a coarser mesh of k-points may change the gradient by up to a quarter, or by 0.04 × 10²¹ V/m² where it is small.", "The remaining notes are on the crystal's structure and ground state.", "The crystal's relaxation began in space group I-4 with 30 atoms in the primitive cell, and ended within 0.03 Å of the higher symmetry of space group I4_1/amd."]}, "run_times": {"this_property": ["r²SCAN single point with electric field gradients, 2 runs (30 atoms, spin-polarised): 74 s (108 k-points) and 2.6 min (256 k-points) on 16 vCPUs (AMD EPYC).", "r²SCAN single point (30 atoms, 180 k-points, spin-polarised): 2.6 min on 16 vCPUs (AMD EPYC).", "Together these used 1.7 vCPU-hours."]}}